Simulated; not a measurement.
{"formula": "AgScMo2O8", "space_group": "P-3m1", "property": "phonon spectrum", "method": {"name": "harmonic phonons by finite displacements in r²SCAN", "program": "Our DFT code for the forces and phonopy 4.13 for the interpolation, with our own scripts for the force constants and sums", "known_error": "In our tests of r²SCAN, 11 of 136 crystals with a measured structure had an imaginary mode, and in 7 crystals whose lowest mode was at 20i to 73i cm⁻¹, VASP's lay within 9 cm⁻¹ of it."}, "notes": ["The force constants are from frozen waves at 4 distinct wavevectors, on a superlattice that is at least 11 Å across.", "The LO–TO splitting is from Born charges and ε∞ found by perturbation theory in our DFT code with r²SCAN.", "The optical frequencies at Γ are without the shift of the longitudinal modes.", "The zone's boundary is listed only where a wave doubles the cell.", "The dispersion's lines are in the reciprocal axes of the conventional cell, and run from Γ up to the wave that doubles the primitive cell. A point with * is interpolated, which is least sure for the lowest branches, and can make a real mode imaginary. At ζ = 0 the longitudinal modes have their shift for that direction.", "A negative frequency is an imaginary one.", "The remaining notes are on the crystal's structure and ground state.", "r²SCAN puts Cu's and Ag's filled d levels too high, so such a compound's gap is typically 0.8 to 1.5 eV too narrow, and can close."], "caution": "Some of these results are doubtful; see the notes after them.", "values": {"has_imaginary_modes": true, "most_imaginary_frequency_cm-1": -41, "most_imaginary_at": "Γ", "highest_frequency_cm-1": 983, "optical_frequencies_at_gamma_cm-1": [-41, -41, 57, 57, 88, 112, 112, 114, 128, 142, 142, 159, 251, 251, 287, 298, 298, 317, 317, 341, 341, 345, 345, 350, 359, 765, 765, 765, 765, 883, 940, 974, 976], "highest_longitudinal_frequency_at_gamma_cm-1": 981, "frequencies_at_zone_boundary_cm-1": {"M": [-37, 36, 46, 56, 59, 102, 106, 110, 114, 128, 153, 154, 170, 189, 197, 254, 255, 266, 267, 280, 288, 313, 317, 337, 339, 359, 361, 376, 767, 769, 796, 886, 901, 966, 967, 976], "A": [13, 13, 36, 36, 69, 69, 79, 86, 108, 115, 115, 129, 129, 130, 148, 257, 257, 281, 287, 287, 311, 311, 334, 334, 357, 358, 358, 435, 763, 763, 767, 767, 934, 965, 967, 983], "L": [34, 58, 58, 61, 79, 80, 98, 98, 121, 132, 155, 158, 158, 186, 198, 241, 263, 263, 280, 281, 292, 305, 325, 330, 334, 350, 359, 369, 765, 772, 815, 882, 883, 959, 967, 974]}, "dispersion_cm-1": {"(ζ, 0, 0)": {"ζ = 0": [-41, -41, 0, 0, 0, 57, 59, 89, 112, 114, 114, 128, 142, 142, 159, 251, 287, 293, 298, 317, 317, 317, 341, 345, 345, 350, 359, 362, 765, 765, 765, 883, 940, 940, 974, 976], "ζ = 1/4*": [-37, 27, 32, 52, 59, 76, 81, 105, 113, 123, 139, 142, 146, 159, 161, 254, 277, 284, 285, 301, 306, 324, 326, 334, 340, 350, 355, 378, 766, 768, 781, 884, 915, 957, 973, 975], "ζ = 1/2": [-37, 36, 46, 56, 59, 102, 106, 110, 114, 128, 153, 154, 170, 189, 197, 254, 255, 266, 267, 280, 288, 313, 317, 337, 339, 359, 361, 376, 767, 769, 796, 886, 901, 966, 967, 976]}, "(ζ, ζ, 0)": {"ζ = 0": [-41, -41, 0, 0, 0, 57, 59, 89, 112, 114, 114, 128, 142, 142, 159, 251, 287, 293, 298, 317, 317, 317, 341, 345, 345, 350, 359, 362, 765, 765, 765, 883, 940, 940, 974, 976], "ζ = 1/3*": [51, 51, 56, 87, 87, 90, 95, 95, 137, 137, 146, 147, 175, 187, 187, 258, 259, 259, 277, 282, 282, 299, 329, 329, 335, 355, 355, 383, 771, 771, 800, 891, 891, 967, 967, 973], "ζ = 1/2": [-37, 36, 46, 56, 59, 102, 106, 110, 114, 128, 153, 154, 170, 189, 197, 254, 255, 266, 267, 280, 288, 313, 317, 337, 339, 359, 361, 376, 767, 769, 796, 886, 901, 966, 967, 976]}, "(0, 0, ζ)": {"ζ = 0": [-41, -41, 0, 0, 0, 57, 57, 89, 112, 112, 121, 128, 142, 142, 159, 251, 251, 288, 298, 298, 317, 317, 341, 341, 345, 345, 359, 430, 765, 765, 765, 765, 940, 956, 974, 981], "ζ = 1/4*": [-24, -24, 23, 23, 49, 62, 62, 87, 112, 112, 118, 129, 138, 138, 153, 254, 254, 284, 290, 290, 319, 319, 332, 332, 354, 354, 358, 433, 764, 764, 767, 767, 937, 960, 971, 982], "ζ = 1/2": [13, 13, 36, 36, 69, 69, 79, 86, 108, 115, 115, 129, 129, 130, 148, 257, 257, 281, 287, 287, 311, 311, 334, 334, 357, 358, 358, 435, 763, 763, 767, 767, 934, 965, 967, 983]}}, "density_of_states": {"bin_width_cm-1": 50, "percent_of_modes": [6, 13, 14, 8, 0, 15, 13, 7, 0, 0, 0, 0, 0, 0, 0, 7, 2, 3, 2, 8], "percent_imaginary": 0.7}, "mean_frequency_cm-1": null, "zero_point_energy_meV_per_atom": null, "vibrational_entropy_J_per_K_mol_atoms": null, "isochoric_heat_capacity_J_per_K_mol_atoms": null}, "structure": {"cell": {"a": 5.808, "c": 6.399}, "sites": [["Ag", "1a", 0, 0, 0], ["Sc", "1b", 0, 0, 0.5], ["Mo", "2d", "1/3", "2/3", 0.2128], ["O", "2d", "1/3", "2/3", 0.9452], ["O", "6i", 0.1648, 0.8352, 0.3014]], "relaxed_in": "r²SCAN", "starting_structure": "a calculated one from the Alexandria database"}, "ground_state": {"method": "r²SCAN", "program": "our DFT code", "energy_above_hull_meV_per_atom": 24, "magnetic_order": "none"}, "notes_on_the_results": {"notes": ["There are imaginary modes at 2 of the 4 wavevectors that were calculated. The lowest calculated mode is 41i cm⁻¹ at Γ. It has 88% of its kinetic energy on O and 12% on Mo. O moves furthest. So the crystal would distort at 0 K, unless zero-point motion prevents it. Heat can make such a structure stable, which harmonic phonons can't show.", "The sums over the modes don't count as values, since they need every mode to be real. With every imaginary mode, which is 0.7% of all, taken as a real one of the same size, the sums over the zone give a mean frequency of 351 cm⁻¹, a zero-point energy of 65.2 meV per atom, and at 298 K an entropy of 25.7 and a heat capacity of 19.1 J/(K·mol of atoms). The lowest gap in the spectrum runs from 198 to 241 cm⁻¹."]}, "run_times": {"this_property": ["Our DFT code, r²SCAN single point (12 atoms, 144 k-points): 10 s on 4 vCPUs (AMD EPYC).", "Our DFT code, r²SCAN single point, 41 runs: from 10 s (12 atoms, 144 k-points) to 26 s (24 atoms, 72 k-points) on 16 vCPUs (AMD EPYC), summing to 12 min.", "Our DFT code, r²SCAN DFPT permittivity and Born charges with their ground state (12 atoms, 4×4×4 k-mesh, further k-points of its own for the field's response): 9 s on 16 vCPUs (AMD EPYC).", "phonopy, phonon spectrum and thermal properties from given force constants (12 atoms): 8 s on 4 vCPUs (Intel Xeon).", "phonopy, phonon density of states from given force constants (12 atoms): 4 s on 4 vCPUs (Intel Xeon).", "phonopy, phonon dispersion from given force constants (12 atoms): 2 s on 4 vCPUs (Intel Xeon).", "Together these used 3.2 vCPU-hours."]}}